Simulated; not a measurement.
{"step": "EtCpH* → (EtCp)* + H*", "abbreviations": {"EtCpH": "1-ethylcyclopentadiene, C7H10", "EtCp": "ethylcyclopentadienyl, C7H9"}, "face": "Ru(10-11)", "about": "Part of a network of reactions for the thermal atomic layer deposition of Ru on itself. The slab was cut from the crystal at rev-vdW-DF2's lattice (a = 2.711, c = 4.276 Å), and is 6.5 Å thick, with its lowest 50% of atoms held. In rev-vdW-DF2 its surface energy is 10% above that of the lowest face that was tried, (0001). In rev-vdW-DF2's tests of this slab with Cl, CO and an adatom, a finer k-mesh than the energies' moved an energy of adsorption by up to 0.02 eV (1.0%), a wider cell (where the site was the same) by 0.008 eV (0.4%), and more held layers by 0.09 eV (4.8%), where the percentages are of those energies' mean size.", "method": "Plane-wave PAW DFT in our DFT code. rev-vdW-DF2 made the structures and vibrations, from starts that learned potentials proposed, and r²SCAN+rVV10, optB88-vdW and RPBE are single points on those structures. optB88-vdW is close kin to rev-vdW-DF2, so their agreement shows little, and RPBE has no dispersion, so it binds large fragments too weakly. A star marks what is adsorbed. Each fragment is alone in its cell on a clean face, where a film that grows is crowded and rough. Energies are electronic, with no zero-point energy unless they say so. The slab is Ru56, with its lowest 28 atoms held, in a cell of 0.93 nm² by 25 Å, with a dipole correction. Its k-mesh is 2×2 shifted for structures and 3×3 for energies, which are extrapolated from a Gaussian smearing of 0.2 eV. Each energy had a search for lower electronic states. rev-vdW-DF2's also tested for a magnet, and the other methods have spin only where it found one. Wavenumbers are with the slab held still, so by the reduced mass the stretch of a bond to one of its atoms is too low, by up to about half where that atom is much the lighter. Reactants and products are each at their lowest found, and apart, from runs that aren't among those timed here. Free molecules and solids were relaxed in rev-vdW-DF2 too, in cells and meshes of their own, and each method has one cutoff for them and the slab. Atoms count as bonded within 1.22 times the sum of their covalent radii plus 0.1 Å, and hollows of different stacking aren't told apart.", "search": "The learned potential PET-MAD began 18 scans and 40 guesses with the bonds half made, and refined the lowest, which it also tried at 24 other places. Another learned potential climbed from 32 copies of the lowest tops. DFT tried 4 of the lowest paths, and a lower one may exist. Moves between sites and conformers are taken to be faster than the step. One calculator jumped between all these structures, which is the likely cause of any warning on its trajectory's energy.", "known_errors": ["Against 15 barriers of small molecules on Ru, Rh, Ir and NiAl, derived from measurements (three are those of functionals that match molecular beams, one of them RPBE), the mean absolute error was 0.41 eV (46% of the mean size) in rev-vdW-DF2, 0.50 (55%) in r²SCAN+rVV10, 0.35 (39%) in optB88-vdW and 0.16 (18%) in RPBE. On average rev-vdW-DF2 put the 7 from the gas 0.56 eV (77%) too low, the 5 splittings on the surface 0.29 eV (31%) too low and the 3 recombinations 0.28 eV (22%) too high. In rev-vdW-DF2, 29 differences between them of over 0.2 eV (0.87 on average) were 58% off, and 86% had the right sign. So rev-vdW-DF2 missed our pass mark (0.2 eV and 25%, with differences under 50% off and 85% right in sign). RPBE met it. Trends between faces are barely tested. No measured case had a halogen, a precursor or a large ligand, or was on Mo or a silicide.", "A random 162 steps were searched again on PET-MAD alone, about three times as hard and from another seed. In rev-vdW-DF2 its top was over 0.1 eV lower (about 14% of a typical barrier) in 24, and that much higher in 11. Only 10 of the lower ones were converged saddles that lead to the products, and those were at most 0.5 eV lower.", "As a test of the program alone, VASP made r²SCAN+rVV10 single points on the same structures for 1099 steps of smaller fragments without spin. Its barriers differed from our DFT code's by a mean 0.004 eV (0.6% of their mean size), and by at most 0.03."], "outcome": "The top is a saddle that was converged on DFT's forces, with a negative curvature along its mode. DFT relaxations from its two sides gave the structures before and after it. Those could stop at 0.05 eV/Å, so either may be a shelf and no true minimum.", "top_above_the_reactants_eV": {"rev-vdW-DF2": 0.25, "r²SCAN+rVV10": 0.35, "optB88-vdW": 0.19, "RPBE": 0.02, "range": "0.33 eV, 163% of their mean size (0.16 eV without RPBE)"}, "top_above_the_free_molecule_eV": {"rev-vdW-DF2": -2.63, "r²SCAN+rVV10": -3.0, "optB88-vdW": -2.46, "RPBE": -0.75, "range": "2.25 eV, 102% of their mean size (0.54 eV without RPBE)", "signs": "agree"}, "reaction_energy_eV": {"rev-vdW-DF2": -0.65, "r²SCAN+rVV10": -0.69, "optB88-vdW": -0.6, "RPBE": -0.59, "range": "0.10 eV, 16% of their mean size (0.09 eV without RPBE)", "signs": "agree"}, "rates": {"about": "By transition-state theory, at kT/h over the highest in free energy of the top and the two sides, with no tunnelling, diffusion or count of equivalent paths. Where two fragments meet, a constant is per site, and is to be multiplied by both coverages. The adsorbate's atoms vibrate harmonically on a rigid slab, with imaginary modes and those under 50 cm⁻¹ raised to that, which understates the entropy of what is loosely bound.", "°C": [200, 300, 400], "forward": {"rev-vdW-DF2_zero_point_change_to_the_top_eV": -0.05, "rev-vdW-DF2_prefactor_over_the_top_at_300_°C_per_s": "1.8e+13", "log10_rate_constant_per_s": {"rev-vdW-DF2": [11.0, 11.5, 11.8], "r²SCAN+rVV10": [10.0, 10.6, 11.0], "optB88-vdW": [11.6, 12.0, 12.2], "RPBE": [13.0, 13.1, 13.1], "range": [3.0, 2.5, 2.1], "range_without_RPBE": [1.6, 1.4, 1.2]}}, "backward": {"rev-vdW-DF2_zero_point_change_to_the_top_eV": 0.07, "rev-vdW-DF2_prefactor_over_the_top_at_300_°C_per_s": "1.7e+13", "log10_rate_constant_per_s": {"rev-vdW-DF2": [2.8, 4.7, 6.0], "r²SCAN+rVV10": [1.4, 3.5, 4.9], "optB88-vdW": [4.0, 5.7, 6.8], "RPBE": [5.4, 6.8, 7.8], "range": [4.0, 3.3, 2.9], "range_without_RPBE": [2.6, 2.2, 1.9]}}, "from_the_gas": {"about": "Of an ideal gas that is trapped at every collision, and then either leaves or takes this step, on 15 sites a nm².", "collisions_per_site_and_s_at_10_Pa": [8300.0, 7600.0, 7000.0], "log10_chance_per_collision": {"rev-vdW-DF2": [0.0, 0.0, 0.0], "r²SCAN+rVV10": [0.0, 0.0, 0.0], "optB88-vdW": [0.0, 0.0, 0.0], "RPBE": [0.0, 0.0, -0.2], "range": [0.0, 0.0, 0.2], "range_without_RPBE": [0.0, 0.0, 0.0]}}}, "in_rev-vdW-DF2": {"apart": {"EtCpH*": "C to 1 Ru (×2); C to 2 Ru (×2); H to 1 Ru", "(EtCp)*": "C to 1 Ru (×3); C to 2 Ru (×2)", "H*": "H to 3 Ru"}, "along_the_path": {"before": {"eV_against_the_top_on_the_structures_mesh": 0.0, "parting_C15–H16_Å": 1.27, "bonded": "C to 1 Ru (×5); H to 1 Ru"}, "top": {"eV_against_the_top_on_the_structures_mesh": 0.0, "parting_C15–H16_Å": 1.33, "bonded": "C to 1 Ru (×5); H to 1 Ru"}, "after": {"eV_against_the_top_on_the_structures_mesh": -0.68, "parting_C15–H16_Å": 3.03, "bonded": "C to 1 Ru (×5); H to 3 Ru"}}, "at_the_top": {"bonds_to_the_slab_Å": {"C8–Ru(s)": [2.21], "C9–Ru(s)": [2.25], "C11–Ru(s)": [2.14], "C13–Ru(s)": [2.19], "C15–Ru(s)": [2.29], "H16–Ru(s)": [1.77]}, "own_bonds_Å": {"C1–C5": 1.52, "C5–C8": 1.51, "C8–C9": 1.45, "C9–C11": 1.47, "C11–C13": 1.48, "C8–C15": 1.51, "C13–C15": 1.48, "C15–H16": 1.33}, "bader_charge_e": -0.39, "bader_charges_e": {"C1": 0.01, "C5": 0.07, "C8": -0.1, "C9": -0.14, "C11": -0.12, "C13": -0.14, "C15": -0.08}, "work_function_eV": {"clean": 5.2, "with_it": 4.1}, "d_band_centre_of_the_bonded_atoms_when_clean_eV": -1.38, "largest_move_of_a_slab_atom_Å": 0.15, "wavenumbers_cm-1": "277i 69 87 112 136 150 224 262 314 376 394 415 555 621 683 729 744 765 779 800 851 886 924 945 957 1017 1035 1039 1116 1170 1171 1219 1244 1259 1274 1314 1353 1354 1403 1417 1432 1621 2809 2863 2943 2959 2963 3000 3001 3049 3061", "structure_Å": "C1 0.00 0.00 3.14; H2 0.22 1.07 3.30; H3 0.55 -0.59 3.89; H4 0.43 -0.27 2.15; C5 -1.49 -0.30 3.18; H6 -1.86 -0.11 4.21; H7 -1.67 -1.37 2.99; C8 -2.35 0.52 2.24; C9 -3.74 0.17 2.01; H10 -4.17 -0.76 2.38; C11 -4.56 1.38 1.84; H12 -5.56 1.43 2.29; C13 -3.64 2.53 2.00; H14 -4.00 3.47 2.44; C15 -2.28 2.03 2.28; H16 -1.36 2.43 1.40; H17 -1.73 2.50 3.11; Ru(s) -2.54 -0.05 0.12; Ru(s) -4.81 1.38 -0.28; Ru(s) -2.54 2.79 0.13"}}, "notes": ["No barrier was sought between the gas and its adsorbed state."], "run_times": ["a search for a fragment's poses with the learned potential PET-MAD (73 atoms): 532 s on 16 vCPUs (Intel Xeon).", "a search for a step's saddles with the learned potential PET-MAD (73 atoms): 809 s on 16 vCPUs (Intel Xeon).", "rev-vdW-DF2 search for a saddle and its ends in our DFT code, with the learned potential PET-MAD choosing the steps (73 atoms): 733 s on 16 vCPUs (AMD EPYC).", "rev-vdW-DF2 relaxation of a slab in our DFT code (56 atoms): 27 s on 16 vCPUs (AMD EPYC).", "rev-vdW-DF2 single point on a slab in our DFT code, with a search for lower electronic states, 3 runs (56 to 73 atoms): 19 to 386 s each on 16 vCPUs (AMD EPYC).", "r²SCAN+rVV10 single point on a slab in our DFT code, with a search for lower electronic states, 2 runs (56 to 73 atoms): 107 to 168 s each on 16 vCPUs (AMD EPYC).", "optB88-vdW single point on a slab in our DFT code, with a search for lower electronic states, 2 runs (56 to 73 atoms): 68 to 139 s each on 16 vCPUs (Intel Xeon).", "RPBE single point on a slab in our DFT code, with a search for lower electronic states, 2 runs (56 to 73 atoms): 29 to 96 s each on 16 vCPUs (AMD EPYC, Intel Xeon).", "searches for saddles and their ends with a learned potential, and not DFT (73 atoms): 21 s on one shared H100.", "rev-vdW-DF2 force constants of an adsorbate by finite differences in our DFT code, 3 runs (73 atoms): 537 to 1,587 s each on 16 vCPUs (Intel Xeon)."]}